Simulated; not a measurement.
{"formula": "Cs2Li2NpTe4", "space_group": "C2/m", "property": "effective masses", "method": {"name": "r²SCAN+rVV10 without spin–orbit coupling or phonons, as the bare bands' conductivity masses, averaged over each edge's carriers at 300 K", "program": "The DFT code and BoltzTraP2 26.3.1", "known_error": "We have no test on magnets or on bands as narrow as its electrons', whose masses depend strongly on the functional, and whose real carriers often hop as small polarons."}, "notes": ["A carrier's mass is the harmonic mean over directions.", "The distance to the next band is the least at one k-point, among the states within 0.1 eV of the edge.", "The masses are averaged over magnetic domains.", "The moments are held in their order, which a real crystal may have lost at 300 K. Another order, even of nearly the same energy, can halve or double a heavy mass.", "In reality an actinide's 5f bands are much changed by spin–orbit coupling and by correlation, which are left out, so the figures for any edge that is made of them are only a rough guide.", "The remaining notes are on the crystal's structure and ground state.", "A partly filled 5f shell has several states in r²SCAN, and a calculation can end in one that is up to 0.1 eV per atom above the lowest, with another gap and another ranking of the magnetic orders.", "The ground state's moments on neptunium are the spins alone, without the orbital moments that spin–orbit coupling brings. The real moments on neptunium, and their order, may be quite different, or they may vanish.", "With moments on an open 5f shell, the gap in r²SCAN+rVV10 was typically one to two thirds of HSE06's in our tests, both without spin–orbit coupling, which may narrow them.", "r²SCAN+rVV10 can choose the wrong magnetic order, or give one to a crystal that really has none."], "values": {"electron_mass_mₑ": 5.7, "electron_masses_by_direction_mₑ": {"along b": 3.3, "at 6° from the normal to the bc plane": 5.9, "at 6° from c": 20}, "electron_density_of_states_mass_mₑ": 7.6, "effective_density_of_conduction_states_at_300_K_per_cm3": 5.3e+20, "distance_to_the_next_conduction_band_of_its_spin_eV": 0.0, "hole_mass_mₑ": 1.8, "hole_masses_by_direction_mₑ": {"at 9° from a": 1.1, "along b": 2.1, "at 9° from the normal to the ab plane": 4.5}, "hole_density_of_states_mass_mₑ": 2.2, "effective_density_of_valence_states_at_300_K_per_cm3": 8.5e+19, "distance_to_the_next_valence_band_of_its_spin_eV": 0.09}, "structure": {"cell": {"a": 16.715, "b": 4.6, "c": 8.731, "beta": 108.98}, "sites": [["Cs", "4i", 0.137, 0, 0.5639], ["Li", "4i", 0.3188, 0, 0.0142], ["Np", "2a", 0, 0, 0], ["Te", "4i", 0.1913, 0, 0.1639], ["Te", "4i", 0.4841, 0, 0.2264]], "relaxed_in": "r²SCAN+rVV10", "starting_structure": "a calculated one from the Alexandria database"}, "ground_state": {"method": "r²SCAN+rVV10", "program": "dft", "energy_above_hull_meV_per_atom": 0, "magnetic_order": "antiferromagnetic"}, "notes_on_the_results": {"notes": ["The magnetic cell is twice as large as the crystal's primitive cell. That folds the bands, so the next band can be the same one, brought from another wavevector."]}, "run_times": {"this_property": ["r²SCAN+rVV10 single point with band energies, 5 runs (18 atoms, 64 k-points, spin-polarised): from 9.0 min (bands at 320 k-points) to 22 min (bands at 288 k-points) on 16 vCPUs, summing to 67 min.", "BoltzTraP2, band interpolation and Boltzmann transport (18 atoms, 20 bands, 573 irreducible k-points): 10 s on 4 vCPUs (AMD EPYC).", "Together these used 18 vCPU-hours."]}}